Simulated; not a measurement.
{"formula": "Ca5Ge2P6", "space_group": "Pbam", "property": "electric field gradients and quadrupole couplings", "method": {"name": "r²SCAN", "program": "dft", "known_error": "In our tests on 74 crystals, 83 quadrupole couplings of various elements lay typically 10% from the measured ones, and within 25% four times in five, though small ones can be far off."}, "notes": ["The gradients are for atoms at rest. Vzz is the tensor's principal value of largest size. A coupling is the size of eQVzz/h, for the isotope's tabulated quadrupole moment Q (Stone, IAEA, INDC(NDS)-0833, 2021). A site's number counts its element's sites in the structure's order."], "caution": "Some of these results are doubtful; see the notes after them.", "structure": {"cell": {"a": 10.996, "b": 13.564, "c": 3.9}, "sites": [["Ca", "2a", 0, 0, 0], ["Ca", "4g", 0.071, 0.2481, 0], ["Ca", "4g", 0.161, 0.5073, 0], ["Ge", "4h", 0.1784, 0.7175, 0.5], ["P", "4g", 0.1821, 0.8263, 0], ["P", "4h", 0.0123, 0.6134, 0.5], ["P", "4h", 0.1587, 0.101, 0.5]], "relaxed_in": "r²SCAN", "starting_structure": "a calculated one from the Alexandria database"}, "values": {"sites": {"Ca1": {"Vzz_1e21_V_per_m2": -2.04, "asymmetry": 0.02, "Vzz_axis": "at 41° to its shortest bond (to P)", "isotope": "43Ca", "quadrupole_coupling_size_MHz": 2.01, "highest_NQR_line_MHz": 0.432}, "Ca2": {"Vzz_1e21_V_per_m2": 1.23, "asymmetry": 0.51, "Vzz_axis": "towards a neighbouring P", "isotope": "43Ca", "quadrupole_coupling_size_MHz": 1.21, "highest_NQR_line_MHz": 0.252}, "Ca3": {"Vzz_1e21_V_per_m2": 1.47, "asymmetry": 0.91, "Vzz_axis": "at 80° to its shortest bond (to P)", "isotope": "43Ca", "quadrupole_coupling_size_MHz": 1.45, "highest_NQR_line_MHz": 0.283}, "Ge": {"Vzz_1e21_V_per_m2": -5.03, "asymmetry": 0.26, "isotope": "73Ge", "quadrupole_coupling_size_MHz": 23.8, "highest_NQR_line_MHz": 3.95}, "P1": {"Vzz_1e21_V_per_m2": -10.6, "asymmetry": 0.72}, "P2": {"Vzz_1e21_V_per_m2": 10.9, "asymmetry": 0.03}, "P3": {"Vzz_1e21_V_per_m2": 9.62, "asymmetry": 0.14}}}, "ground_state": {"method": "r²SCAN", "program": "dft", "energy_above_hull_meV_per_atom": 49, "magnetic_order": "none"}, "notes_on_the_results": {"notes": ["Where the asymmetry is near 1, Vzz's sign and axis say little.", "The remaining notes are on the crystal's structure and ground state.", "In r²SCAN, a gap as narrow as this crystal's is often half the real one, or less."]}, "run_times": {"this_property": ["r²SCAN single point with electric field gradients (26 atoms, 84 k-points): 13 s on 16 vCPUs (AMD EPYC)."]}}